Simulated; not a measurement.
{"formula": "Rb2CaH4", "space_group": "I4/mmm", "property": "elastic stiffness", "method": {"name": "r²SCAN, from the stresses under strains of about 1% with the atoms relaxed, at 0 K", "program": "dft", "known_error": "In our tests of r²SCAN on semiconductors and insulators without moments, the bulk modulus was typically 6% from the measured one (167 crystals), and the shear modulus 4%, mostly too high (57)."}, "notes": ["The constants are the independent ones, in Voigt's notation, with x along a and y in the plane of a and b.", "The first three moduli are a polycrystal's, as Hill's means of Reuss's and Voigt's bounds, and they give the sound speeds and the Debye temperature. The hydrostatic bulk modulus is a single crystal's, in the limit of zero pressure. The minimum conductivity is Cahill's estimate of what vibrations alone would carry in the same solid fully disordered, at high temperature, and isn't the crystal's.", "An elastically stable crystal can still have unstable vibrations.", "The remaining notes are on the crystal's structure and ground state.", "The gap in r²SCAN is typically 20 to 30% too narrow, by our tests."], "structure": {"cell": {"a": 4.481, "c": 14.778}, "sites": [["Rb", "4e", 0, 0, 0.3524], ["Ca", "2a", 0, 0, 0], ["H", "4c", 0, 0.5, 0], ["H", "4e", 0, 0, 0.1558]], "relaxed_in": "r²SCAN", "starting_structure": "a measured one, of the deuterated compound, from the Crystallography Open Database"}, "values": {"bulk_modulus_GPa": 18.9, "shear_modulus_GPa": 13.3, "young_modulus_GPa": 32.4, "poisson_ratio": 0.21, "elastically_stable": true, "elastic_constants_GPa": {"C11": 42.2, "C12": 7.7, "C13": 8.4, "C33": 36.7, "C44": 10.5, "C66": 14.7}, "density_g_per_cm3": 2.41, "hydrostatic_bulk_modulus_GPa": 18.9, "bulk_modulus_bounds_GPa": [18.9, 18.9], "shear_modulus_bounds_GPa": [13.1, 13.6], "universal_anisotropy_index": 0.18, "bulk_over_shear_modulus": 1.41, "young_moduli_along_x_y_z_GPa": [39.4, 39.4, 33.9], "linear_compressibilities_along_x_y_z_per_TPa": [16.7, 16.7, 19.6], "longitudinal_sound_speed_km_per_s": 3.9, "transverse_sound_speed_km_per_s": 2.35, "mean_sound_speed_km_per_s": 2.6, "debye_temperature_K": 280, "minimum_lattice_thermal_conductivity_W_per_m_K": 0.63}, "ground_state": {"method": "r²SCAN", "program": "dft", "energy_above_hull_meV_per_atom": 4, "magnetic_order": "none"}, "run_times": {"this_property": ["r²SCAN relaxation in a fixed cell for the elastic constants, 2 runs (7 atoms, 147 k-points): 7 s (3 steps) and 7 s (4 steps) on 16 vCPUs (AMD EPYC).", "r²SCAN relaxation in a fixed cell for the elastic constants, 3 runs (7 atoms, 147 k-points): from 9 s (2 steps) to 14 s (3 steps) on 4 vCPUs (AMD EPYC), summing to 36 s.", "Together these used 6.1 vCPU-minutes."]}}